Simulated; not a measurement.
{"formula": "BaLa2GeN4", "space_group": "Cmcm", "property": "Bader charges", "method": {"name": "r²SCAN, with Bader's analysis of the density", "program": "our DFT code", "known_error": "In our tests on over 100 crystals, our DFT code's and VASP's mean charges of an element differed by 0.01 e in the median, and by about 0.3 e at most, in perchlorates, where our DFT code's match a calculation with all the electrons."}, "notes": ["Sites are numbered by element in the order of the structure's list, and are given only where an element's atoms differ by 0.05 e or more.", "A Bader charge is not an oxidation state: in a salt it's usually smaller, and in an alloy it also counts how the atoms share the space.", "Our own script averages the atoms' charges, and gives any maximum of the density on a bond between two like atoms of a non-metal or metalloid to those atoms."], "structure": {"cell": {"a": 3.611, "b": 12.745, "c": 12.383}, "sites": [["Ba", "4c", 0, 0.0901, 0.25], ["La", "8f", 0, 0.3695, 0.0412], ["Ge", "4c", 0, 0.8145, 0.25], ["N", "4a", 0, 0, 0], ["N", "4c", 0, 0.4022, 0.25], ["N", "8f", 0, 0.2623, 0.6254]], "relaxed_in": "r²SCAN", "starting_structure": "a calculated one from the Alexandria database"}, "values": {"mean_charges_e": {"Ba": 1.42, "La": 1.87, "Ge": 1.67, "N": -1.71}, "charges_of_unlike_sites_e": {"N1": -1.8, "N2": -1.62, "N3": -1.71}, "mean_basin_volumes_Å3": {"Ba": 25.3, "La": 19.4, "Ge": 10.7, "N": 16.9}}, "ground_state": {"method": "r²SCAN", "program": "our DFT code", "energy_above_hull_meV_per_atom": 51, "magnetic_order": "none"}, "notes_on_the_results": {"notes": ["The remaining notes are on the crystal's structure and ground state.", "At its size, the gap in r²SCAN is typically 20 to 40% too narrow, by our tests, and can be under half the real one."]}, "run_times": {"this_property": ["Our DFT code, r²SCAN single point with Bader charges (16 atoms, 180 k-points): 38 s on 4 vCPUs (AMD EPYC)."]}}